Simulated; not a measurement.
{"series": "The residual resistivity of aluminides with Cl on sites of the other element, about 6 for each 100 of all the crystal's sites", "what_changes": "the host", "about": "These values are gathered from the members' own records, and the series may have further members that aren't given here. A pair of members is compared in the methods that have both. The methods disagree on it if two put it in opposite orders, each by more than any stated margin, and it's otherwise too close to tell if one is within that margin. Signs are counted likewise. A percentage is null where the mean size is within the margin. Agreement between methods doesn't show that they're right.", "quantities": [{"quantity": "the residual resistivity, in µΩ·cm", "methods_and_checks": ["The Kubo–Greenwood formula on plane-wave DFT in VASP, with our own extrapolation from an added scattering rate η to none, in three random supercells of about 200 sites, with their atoms at rest after relaxations by a learned potential and then PBEsol. The cells' scatter leaves a value unsure by several per cent or more, in all the methods alike, so close members' order is unsure. We didn't calculate whether a crystal would hold so much disorder. We compared about 680 of our results with about 3 defects for each 100 sites, in PBEsol, with the dilute limit by another method and program, which they needn't match exactly. In hosts with ample carriers, about 530 defects with no spin gave a median of 0.99 times that limit, with four fifths between 0.78 and 1.22 times, and all between 0.3 and 2.5. Another 70 weak scatterers, whose limit is under 5 µΩ·cm, gave 0.8 to 2.3 times, and 34 that were run with spin 0.2 to 1.9. In semimetals and other hosts with few carriers, 46 gave 0.1 to 3.3 times. That leaves out the cases that we call unresolved and ten whose guests lay in another place, and no larger amount was compared. The functionals share these errors, so their spread is no bound on them. This method narrowly passed its lab check on crystals. r²SCAN (or PBEsol, for three with moments) was off by a factor of 1.32 on average, where our limit for passing is 1.35, against the measured residual resistivities of 21 crystals with 2 to 26% of vacancies or solutes. It gave 0.6 to 1.3 times the measured value, but 3.5 times for one nitride whose perfect crystal is unstable. It put in the right order all ten pairs that differ only in amount, and whose measured values differ by over 20%. None had interstitials or exchanged atoms, and none was of NiAl, TiN, Ru, Mo, Rh or Ir."], "members": [{"member": "Al3Zr (D023), with 5.8 for each 100 of all its sites, which is 23% of its Zr sites", "note": "In the relaxation up to 16 of a cell's atoms on sites moved by over 0.6 Å, so many of its defects may have changed their form, and the name says only how they began.", "r²SCAN": 187.0, "PBEsol": 180.0, "LDA": 180.0}, {"member": "CuAl (space group C2/m), with 6.0 for each 100 of all its sites, which is 12% of its Cu sites", "note": "In the relaxation up to 16% of a cell's atoms on sites moved by over 0.6 Å, so the lattice has partly rebuilt itself, and the name says only how it began.", "r²SCAN": 106.0, "PBEsol": 98.7, "LDA": 97.1}, {"member": "IrAl (CsCl type), with 6.1 for each 100 of all its sites, which is 12% of its Ir sites", "note": "Spin–orbit coupling, which these values lack, raised the resistivity of a lone defect of their sort by 16% in our other runs. In the relaxation up to 14 of a cell's atoms on sites moved by over 0.6 Å, so many of its defects may have changed their form, and the name says only how they began. A relaxation stopped early, with forces of up to 0.10 eV/Å and pressures of up to 0.3 GPa.", "r²SCAN": 139.0, "PBEsol": 141.0, "LDA": 141.0}, {"member": "Ni2Al3 (D513), with 6.0 for each 100 of all its sites, which is 15% of its Ni sites", "note": "In the relaxation up to 13% of a cell's atoms on sites moved by over 0.6 Å, so the lattice has partly rebuilt itself, and the name says only how it began.", "r²SCAN": 168.0, "PBEsol": 153.0, "LDA": 151.0}, {"member": "NiAl (CsCl type), with 6.1 for each 100 of all its sites, which is 12% of its Ni sites", "note": "In the relaxation up to 12 of a cell's atoms on sites moved by over 0.6 Å, so many of its defects may have changed their form, and the name says only how they began.", "r²SCAN": 101.0, "PBEsol": 96.0, "LDA": 94.5}, {"member": "RhAl (CsCl type), with 6.1 for each 100 of all its sites, which is 12% of its Rh sites", "note": "In the relaxation up to 14 of a cell's atoms on sites moved by over 0.6 Å, so many of its defects may have changed their form, and the name says only how they began.", "r²SCAN": 187.0, "PBEsol": 186.0, "LDA": 185.0}, {"member": "RuAl (CsCl type), with 6.1 for each 100 of all its sites, which is 12% of its Ru sites", "note": "In the relaxation up to 11 of a cell's atoms on sites moved by over 0.6 Å, so many of its defects may have changed their form, and the name says only how they began.", "r²SCAN": 138.0, "PBEsol": 127.0, "LDA": 127.0}], "agreement": {"margin": 2.0, "all methods": {"on_each_member's_sign": {"agree": 7, "disagree": 0}, "on_each_pair's_order": {"agree": 19, "disagree": 0, "too_close_to_tell": 2}}, "PBEsol against r²SCAN": {"on_each_member's_sign": {"agree": 7, "disagree": 0}, "on_each_pair's_order": {"agree": 19, "disagree": 0, "too_close_to_tell": 2}, "mean_difference": -6.33, "mean_absolute_difference_as_percent_of_the_mean_size": 4.7, "mean_absolute_difference_in_changes_between_members_as_percent_of_their_mean_size": 16.3}, "LDA against r²SCAN": {"on_each_member's_sign": {"agree": 7, "disagree": 0}, "on_each_pair's_order": {"agree": 19, "disagree": 0, "too_close_to_tell": 2}, "mean_difference": -7.2, "mean_absolute_difference_as_percent_of_the_mean_size": 5.3, "mean_absolute_difference_in_changes_between_members_as_percent_of_their_mean_size": 17.2}}}]}